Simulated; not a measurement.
{"formula": "Cs2ZnTiS4", "space_group": "Fddd", "property": "refractive index and optical absorption", "method": {"name": "r²SCAN+rVV10 by independent particles, moved to HSE06's gap, without excitons, local fields, phonons or spin–orbit coupling", "program": "dft", "known_error": "In our tests on 54 crystals with direct gaps over 1.2 eV, it missed the refractive index measured below the gap by 3% on average, while Abbe numbers were about a quarter too high, and absorption near the edge was often only half the measured."}, "notes": ["The onsets share the error of HSE06's gap. In our tests on 150 semiconductors to which it gave 1 to 4 eV, HSE06 missed the measured gap by 0.3 eV on average, and was up to about 1 eV too narrow in ionic ones.", "The remaining notes are on the crystal's structure and ground state.", "The gap in r²SCAN+rVV10 is typically 20 to 30% too narrow, by our tests."], "values": {"refractive_index_at_long_wavelengths": 2.05, "electronic_permittivity": 4.18, "refractive_index_at_589_nm": 2.14, "refractive_index_at_589_nm_by_polarisation": {"along a": 2.23, "along b": 2.1, "along c": 2.08}, "birefringence_at_long_wavelengths": 0.123, "birefringence_at_589_nm": 0.152, "abbe_number": 15, "onset_of_direct_absorption_at_1_per_μm_eV": 3.76, "onset_above_band_gap_eV": 0.26, "onset_of_direct_absorption_at_10_per_μm_eV": 3.95, "direct_absorption_at_589_nm_per_μm": 0, "efficiency_of_an_ideal_solar_cell_0.5_μm_thick_by_direct_absorption_percent": 0.6}, "structure": {"origin_choice": 2, "cell": {"a": 5.713, "b": 13.824, "c": 24.591}, "sites": [["Cs", "16g", 0.125, 0.125, 0.4478], ["Zn", "8a", 0.125, 0.125, 0.125], ["Ti", "8b", 0.125, 0.125, 0.625], ["S", "32h", 0.1146, 0.2822, 0.9265]], "relaxed_in": "r²SCAN+rVV10", "starting_structure": "a calculated one from the Alexandria database"}, "ground_state": {"method": "r²SCAN+rVV10", "program": "dft", "energy_above_hull_meV_per_atom": 0, "magnetic_order": "none"}, "notes_on_the_results": {"notes": ["Every transition is moved up by 0.82 eV, which makes the least direct gap 3.49 eV, as in HSE06. That is also its band gap.", "The transition across r²SCAN+rVV10's least direct gap, at Γ, is weak: its Kane energy 2|p|²/m is 0.10 eV, as a mean over polarisations (0.30 along a, 0.00 along b and 0.00 along c). That is summed over the 2 transitions within about 0.03 eV of the lowest. The first transition at that point whose mean Kane energy is 1 eV or more lies 0.31 eV higher.", "Some polarisation reaches 1 per μm at 3.56 eV, and at 3.94 eV all of them do, a spread of 0.38 eV. By axis, it is first reached at 3.56 eV along a, 3.91 eV along b and 3.93 eV along c. In between, the strongest absorption falls back to 0.83 per μm, at 3.71 eV.", "Up to 10 eV, the mean ε₂, smoothed by 0.1 eV, has peaks of 4.5 at 4.7 eV, 7.4 at 6.0 eV and 4.0 at 8.3 eV."]}, "run_times": {"this_property": ["HSE06 single point with band energies (16 atoms, 24 k-points, bands at 1 k-point): 16 s on 16 vCPUs (AMD EPYC).", "r²SCAN+rVV10 single point with independent-particle optics (16 atoms, 40 k-points, 161 bands, k·p interpolation between the k-points): 1.8 min on 4 vCPUs (Intel Xeon).", "r²SCAN+rVV10 single point with independent-particle optics (16 atoms, 40 k-points, 1 k-point for the optics, 46 empty bands): 61 s on 4 vCPUs (Intel Xeon).", "Together these used 15 vCPU-minutes."]}}